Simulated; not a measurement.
{"formula": "MgCd2ZnO4", "space_group": "Imma", "property": "point defect", "of": {"defect": "Mg on Zn's site"}, "method": {"name": "DD-RSH-CAM supercell at one k-point, with the atoms held where r²SCAN left them after a search in PBEsol, and corrected for its size", "program": "VASP 6.6.1, with our DFT code for the band gap and the permittivities, and pydefect 0.10.1 for the correction", "known_error": "This sort of defect wasn't checked systematically, but donors' levels deeper than 0.1 eV were 0.4 eV from measured ones on average, and anion vacancies' 0.2 eV."}, "notes": ["Charges from +2 to −2 were calculated, in a supercell of 96 atoms whose images lie 11.0 Å apart. There, at one mean-value k-point, away from Γ, VASP relaxed 16 defect structures with PBEsol, and then, with r²SCAN, the best at each charge that the defect held. A relaxation stops, often at its first step in the second functional, once it is predicted to gain under 4 meV more in the first or 8 meV in the second, and that gain is counted. One that runs out of steps may have up to 50 meV left. The size correction (after Kumagai and Oba) uses a static permittivity of 17.7 to 18.5 by axis.", "An electron that might trap itself beside it wasn't sought. This Mg has no valence electron left to give once the defect's charge is 0, so at +2 the further holes are on the host's atoms. Only the nearest neighbours are listed, so longer bonds may be left out.", "In our tests on nine oxides of Zn, Cd or main-group metals, DD-RSH-CAM's gap was always wider than the measured one, by 0.7 eV on average. So this gap may be too wide, and levels may lie nearer one edge or both than is given.", "The remaining notes are on the crystal's structure and ground state.", "The gap of an oxide of Zn, Cd, In or tetravalent Sn in r²SCAN is often half the real one."], "caution": "Some of these results are doubtful; see the notes after them.", "structure": {"cell": {"a": 6.327, "b": 6.345, "c": 8.975}, "sites": [["Mg", "4c", 0.25, 0.25, 0.25], ["Cd", "4a", 0, 0, 0], ["Cd", "4d", 0.25, 0.25, 0.75], ["Zn", "4b", 0, 0, 0.5], ["O", "8h", 0, 0.0206, 0.2577], ["O", "8i", 0.2314, 0.25, 0.4894]], "relaxed_in": "r²SCAN", "starting_structure": "a calculated one from the Alexandria database"}, "values": {"host_band_gap_eV": 2.9, "stable_charges": [2, 0], "further_charges_may_be_stable": true, "transition_levels": [{"charges": "+2/0", "above_valence_band_eV": 0.27, "below_conduction_band_eV": 2.63}]}, "ground_state": {"method": "r²SCAN", "program": "our DFT code", "energy_above_hull_meV_per_atom": 77, "magnetic_order": "none"}, "notes_on_the_results": {"notes": ["VASP then ran DD-RSH-CAM on two of the defect's structures and on the perfect cell, with the atoms held. Those are the states that were stable in r²SCAN or might become so, and the hybrid hasn't tested any other charge. The valence-band top is the perfect cell's highest level, moved by r²SCAN's step from its k-point to the true top, and the gap of 2.9 eV is DD-RSH-CAM's by our DFT code. DD-RSH-CAM's share of exact exchange falls from 100% at short range to 21% at long range, which is the inverse of the crystal's electronic permittivity, and is half way between at 0.3 Å.", "As the Fermi level rises through the gap, the defect's charge goes from +2 to 0. (+2/0) lies 0.27 eV above the valence-band top and 2.63 eV below the conduction-band bottom. It takes more than one electron at once, and there the charge +1 lies at most 0.27 eV higher (which is what a free hole adds to the charge of 0), so the size of any negative U isn't known. No negative state was found to be stable in the gap.", "Counting from the valence-band top, the study from r²SCAN's energies, in HSE06's gap of 1.9 eV, has no level in the gap.", "At a charge of 0, it has 6 O at 2.15 Å, where Zn had 6 O at 2.17 Å. At a charge of +2, it has 6 O at 1.98 to 2.28 Å, where Zn had 6 O at 2.17 Å, and lies 0.3 Å off the site.", "At a charge of +2, DD-RSH-CAM leaves a force of 1.7 eV/Å, net of any in the perfect cell, on an atom, so that state might gain up to some tenths of an eV by relaxing.", "That near the valence-band top, and at so high a charge, (+2/0) may not lie in the gap at all, given the error of the correction for the cell's size."]}, "run_times": {"this_property": ["Our DFT code, r²SCAN DFPT permittivity and Born charges with their ground state (16 atoms, 5×5×5 k-mesh, 7×7×7 k-mesh for the density and further k-points of its own for the field's response): 1.7 min on 16 vCPUs (AMD EPYC).", "Our DFT code, RPA@r²SCAN dielectric matrix at one q-point with its ground state (16 atoms, 4 k-points, 751 empty bands, 150 eV screening cutoff): 25 s on 16 vCPUs (Intel Xeon).", "Our DFT code, DD-RSH-CAM single point (16 atoms, 75 k-points): 58 s on 16 vCPUs (Intel Xeon).", "Our DFT code, DD-RSH-CAM's screened stand-in single point with band energies, 2 runs (16 atoms, 75 k-points): 1.9 min (bands at 1 k-point) and 3.6 min (bands at 3 k-points) on 16 vCPUs (Intel Xeon).", "Our DFT code, r²SCAN single point (16 atoms, 4×4×4 k-mesh): 14 s on 4 vCPUs (Intel Xeon Platinum 8488C).", "Our DFT code, HSE06 single point with band energies, 2 runs (16 atoms, 75 k-points): 45 s (bands at 3 k-points) and 59 s (bands at 1 k-point) on 16 vCPUs (AMD EPYC).", "Our DFT code, r²SCAN single point with band energies (16 atoms, 5×5×5 k-mesh, bands at 4 k-points): 6 s on 16 vCPUs (AMD EPYC).", "Our DFT code, r²SCAN DFPT Γ-point phonons, permittivity and Born charges with their ground state (16 atoms, 5×5×5 k-mesh, 7×7×7 k-mesh for the density and further k-points of its own for the field's response): 96 s on 16 vCPUs (AMD EPYC).", "pydefect, finite-size charge corrections, 19 runs: 1 to 3 s each on 4 vCPUs, summing to 35 s.", "Its runs, timed or not, include those on the perfect crystal, and the semilocal search for the defect's structures."]}}